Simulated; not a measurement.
{"formula": "Ag2Te", "space_group": "P2_1/c", "property": "relaxed structure and ground state", "method": {"name": "PBE0", "program": "dft", "in_general": "The crystal is relaxed with density functional theory in a plane-wave PAW code, using PBE0, a hybrid functional with a quarter of exact exchange, with spin. DFT starts from a learned potential's guess (PET-MAD or PET-OMat) where that lies near the starting structure, and from the starting structure too where the guess goes far. A few collinear magnetic orders are tried wherever a moment survives, and the relaxation keeps the starting symmetry unless such an order lowers it. All this is at 0 K, for perfectly ordered crystals, without zero-point energy, spin–orbit coupling, a Hubbard U or long-range dispersion forces. Here r²SCAN relaxes each crystal first and searches its magnetic orders. PBE0 then relaxes it again on a coarser k-mesh, and its energy is corrected to the usual mesh by the change that r²SCAN shows between the two. In HSE06, where we tested it, that leaves an error of about 2 meV per atom in an insulator, and up to 20 in a metal. Where both functionals give a crystal no moments and a gap of over 0.15 eV, and r²SCAN shows that the coarser mesh displaces its structure, that is corrected in the same way.", "caveats": ["Spin–orbit coupling, which is left out, may narrow or close this gap. In our tests on 257 tellurides, pooled over methods from PBE and r²SCAN to hybrids and G₀W₀, it took 0.2 eV off the gap in the median, and up to 0.6."]}, "structure": {"cell": {"a": 8.053, "b": 4.506, "c": 9.065, "beta": 121.77}, "sites": [["Ag", "4e", 0.027, 0.1337, 0.1543], ["Ag", "4e", 0.3389, 0.6467, 0.3443], ["Te", "4e", 0.2683, 0.1533, 0.5254]], "relaxed_in": "PBE0", "starting_structure": "a measured one from the Crystallography Open Database", "before_relaxation": {"space_group": "P2_1/c", "cell": {"a": 8.058, "b": 4.468, "c": 8.977, "beta": 123.03}, "sites": [["Ag", "4e", 0.0188, 0.1507, 0.1478], ["Ag", "4e", 0.3327, 0.6617, 0.337], ["Te", "4e", 0.2718, 0.1584, 0.5293]]}}, "values": {"volume_Å3_per_atom": 23.31, "density_g_per_cm3": 8.15, "formation_energy_eV_per_atom": -0.172, "band_gap_eV": 0.53, "least_direct_gap_eV": 0.56, "magnetic_order": "none"}, "measured": ["Measured at 295 K: a = 8.058 Å, b = 4.468 Å, c = 8.977 Å and β = 123.03° (Acta Crystallographica C, 1993; COD 2001429). The relaxed volume is 3.2% larger. In the measured cell, the relaxed fractional coordinates put every atom within 0.10 Å of its measured place."], "notes_on_the_results": {"notes": ["Relaxed Ag₂Te: space group P2_1/c, 12 atoms in the primitive cell, 23.31 Å³ per atom, 8.15 g/cm³", "Neighbours: Ag1 has 6 Ag at 2.86 to 3.17 Å and 4 Te at 2.87 to 3.12 Å. Ag2 has 4 Te at 2.88 to 3.04 Å and 4 Ag at 2.95 to 3.17 Å. Te has 8 Ag at 2.87 to 3.12 Å.", "Formation energy: −0.172 eV per atom, from fcc Ag (space group Fm-3m) and trigonal Te (space group P3_121).", "Magnetism: no moments. No lower state with moments came from a search in r²SCAN, or from a start with high spins in PBE0.", "r²SCAN had relaxed the crystal to 23.05 Å³ per atom.", "Band gap (PBE0): 0.53 eV, indirect, from a point near k = (0.1, 0.14, 0.33) to Γ. The least direct gap is 0.56 eV, at Γ. Spin–orbit coupling, which is left out, may narrow or close this gap. In our tests on 257 tellurides, pooled over methods from PBE and r²SCAN to hybrids and G₀W₀, it took 0.2 eV off the gap in the median, and up to 0.6. Here k is in the reciprocal axes of the conventional cell. On this structure r²SCAN has no gap."]}, "run_times": {"this_calculation": ["r²SCAN single point, 3 runs (12 atoms): from 11 s (48 k-points) to 27 s (32 k-points, spin-polarised) on 4 vCPUs (AMD EPYC), summing to 50 s.", "r²SCAN single point, 4 runs (12 atoms): from 9 s (120 k-points, spin-polarised, light settings) to 32 s (324 k-points) on 16 vCPUs, summing to 80 s.", "r²SCAN relaxation (12 atoms, 140 k-points, 6 steps): 37 s on 16 vCPUs (AMD EPYC).", "PBE0 single point, 6 runs (12 atoms): from 2.1 min (48 k-points) to 8.3 min (48 k-points, spin-polarised) on 16 vCPUs, summing to 22 min.", "PBEsol+U single point (12 atoms, 12 k-points, spin-polarised): 9 s on 4 vCPUs (AMD EPYC).", "PBE0 relaxation (12 atoms, 48 k-points, 6 steps): 13 min on 16 vCPUs (Intel Xeon).", "r²SCAN single point with band energies, 3 runs (12 atoms, 168 k-points): from 11 s (bands at 22 k-points) to 40 s (bands at 223 k-points) on 16 vCPUs, summing to 62 s.", "PBE0 single point with band energies, 2 runs (12 atoms, 54 k-points, bands at 5 k-points): 2.7 to 4.7 min each on 16 vCPUs.", "Together these used 12 vCPU-hours."]}}